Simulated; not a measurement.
{"formula": "Cr2GaC", "space_group": "P6_3/mmc", "property": "relaxed structure and ground state", "method": {"name": "BLYP", "program": "dft", "in_general": "The crystal is relaxed with density functional theory in a plane-wave PAW code, using BLYP, a GGA functional, with spin. DFT starts from a learned potential's guess (PET-MAD or PET-OMat) where that lies near the starting structure, and from the starting structure too where the guess goes far. A few collinear magnetic orders are tried wherever a moment survives, and the relaxation keeps the starting symmetry unless such an order lowers it. All this is at 0 K, for perfectly ordered crystals, without zero-point energy, spin–orbit coupling, a Hubbard U or long-range dispersion forces."}, "values": {"volume_Å3_per_atom": 11.8, "density_g_per_cm3": 6.53, "formation_energy_eV_per_atom": -0.045, "band_gap_eV": 0.0, "magnetic_order": "antiferromagnetic", "net_spin_moment_μB_per_formula_unit": 0.0, "largest_atomic_spin_moment_μB": 0.81}, "structure": {"cell": {"a": 2.942, "c": 12.595}, "sites": [["Cr", "4f", "1/3", "2/3", 0.5837], ["Ga", "2c", "1/3", "2/3", 0.25], ["C", "2a", 0, 0, 0]], "relaxed_in": "BLYP", "starting_structure": "a calculated one from the Materials Project", "before_relaxation": {"space_group": "P6_3/mmc", "cell": {"a": 2.843, "c": 12.421}, "sites": [["Cr", "4f", "1/3", "2/3", 0.5855], ["Ga", "2c", "1/3", "2/3", 0.25], ["C", "2a", 0, 0, 0]]}}, "notes_on_the_results": {"notes": ["Relaxed Cr₂GaC: space group P6_3/mmc, 8 atoms in the primitive cell, 11.80 Å³ per atom, 6.53 g/cm³", "Neighbours: Cr has 3 C at 2.00 Å, 3 Ga at 2.70 Å and 9 Cr (3 at 2.71 and 6 at 2.94 Å). Ga has 6 Cr at 2.70 Å and 6 Ga at 2.94 Å [anticuboctahedron]. C has 6 Cr at 2.00 Å [CCr₆ octahedron, angles 85 to 95°].", "Formation energy: −0.045 eV per atom, from antiferromagnetic bcc Cr (space group Im-3m), α-Ga (space group Cmce) and graphite (space group P6_3/mmc).", "Magnetism: antiferromagnetic, with no net moment. Spins are opposed in 2/3 of the Cr–Cr pairs at 2.71 Å and in 2/3 at 2.94 Å. The spins form alternating (110) layers, 1.5 Å apart. The moments within atomic spheres, whose radii are about 0.4 of each atom's shortest bond and so grow with it, are Cr ±0.81, C ±0.03 μB.", "This is the lowest state found from 16 collinear starts. On the structure relaxed from parallel spins, rougher runs with fewer k-points give the states these energies in meV per Cr, by the share of Cr–Cr pairs that are opposed: this order (2/3 at 2.69 Å), −13.6; 1/3 at 2.69 Å (0.4 μB on Cr), −4.2; no moments, 0. With each relaxed and with the full k-points, this state lies 16.1 meV per Cr below the state without moments.", "This order strains the crystal by up to 0.3% and shifts atoms by up to 0.01 Å, which is averaged out in the structure above.", "Band gap (BLYP): none, so it is a metal. The density of states at the Fermi level, averaged over about 0.1 eV, is 0.88 per eV per atom."]}, "run_times": {"this_calculation": ["BLYP single point, 18 runs: from 4 s (8 atoms, 432 k-points, light settings) to 29 s (16 atoms, 216 k-points, spin-polarised, light settings) on 4 vCPUs, summing to 3.9 min.", "BLYP single point (16 atoms, 600 k-points, spin-polarised): 18 s on 16 vCPUs (AMD EPYC).", "BLYP relaxation, 6 runs (8 atoms): from 8 s (507 k-points, 5 steps) to 38 s (432 k-points, spin-polarised, 9 steps) on 4 vCPUs (Intel Xeon), summing to 2.2 min.", "BLYP relaxation (16 atoms, 216 k-points, spin-polarised, 6 steps): 12 s on 16 vCPUs (AMD EPYC).", "BLYP single point (8 atoms, 432 k-points, spin-polarised, light settings): 13 s on 4 vCPUs (AMD EPYC).", "BLYP single point with band energies (16 atoms, 600 k-points, bands at 225 k-points, spin-polarised): 26 s on 16 vCPUs (AMD EPYC).", "Together these used 40 vCPU-minutes."]}}